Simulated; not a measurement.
{"formula": "Y2(CN2)3", "space_group": "C2/m", "property": "point defect", "of": {"defect": "interstitial Cu"}, "method": {"name": "HSE06 supercell at one k-point, with the atoms held where r²SCAN left them after a search in PBEsol, and corrected for its size", "program": "VASP 6.6.1, with our DFT code for the band gap and the permittivities, and pydefect 0.10.1 for the correction", "known_error": "This sort of defect wasn't checked systematically, but donors' levels deeper than 0.1 eV were 0.3 eV from measured ones on average, and anion vacancies' 0.5 eV."}, "notes": ["Charges from +3 to −1 were calculated, in a supercell of 66 atoms whose images lie 10.1 Å apart. There, at one mean-value k-point, away from Γ, VASP relaxed 14 defect structures with PBEsol, and then, with r²SCAN, the best at each charge that the defect held. A relaxation stops, often at its first step in the second functional, once it is predicted to gain under 4 meV more in the first or 8 meV in the second, and that gain is counted. One that runs out of steps may have up to 50 meV left. The size correction (after Kumagai and Oba) uses a static permittivity of 7.9 to 15.9 by axis.", "Where Cu has a partly filled d or f shell, its levels are less sure, since its structures and spins are r²SCAN's, and a hybrid too can misplace such a shell.", "Each charge's spin was chosen in PBEsol, at a k-point that splits degenerate levels, so a higher one may be the true one. Only its likeliest places were calculated, so a lower one may have been missed. Only the nearest neighbours are listed, so longer bonds may be left out.", "The remaining notes are on the crystal's structure and ground state.", "The gap in r²SCAN is typically 20 to 30% too narrow, by our tests."], "caution": "Some of these results are doubtful; see the notes after them.", "values": {"host_band_gap_eV": 3.57, "stable_charges": [2, 1, 0, -1], "transition_levels": [{"charges": "+2/+1", "above_valence_band_eV": 0.38, "below_conduction_band_eV": 3.19}, {"charges": "+1/0", "above_valence_band_eV": 2.8, "below_conduction_band_eV": 0.77}, {"charges": "0/-1", "above_valence_band_eV": 3.2, "below_conduction_band_eV": 0.37}]}, "structure": {"cell": {"a": 14.299, "b": 3.779, "c": 5.22, "beta": 95.95}, "sites": [["Y", "4i", 0.1342, 0, 0.5704], ["C", "2a", 0, 0, 0], ["C", "4i", 0.3284, 0, 0.9057], ["N", "4i", 0.0118, 0, 0.2354], ["N", "4i", 0.31, 0, 0.6682], ["N", "4i", 0.3434, 0, 0.1377]], "relaxed_in": "r²SCAN", "starting_structure": "a calculated one from the Materials Cloud three-dimensional crystals database, as copied in the data set Massive Atomic Diversity"}, "ground_state": {"method": "r²SCAN", "program": "our DFT code", "energy_above_hull_meV_per_atom": 0, "magnetic_order": "none"}, "notes_on_the_results": {"notes": ["VASP then ran HSE06 on four of the defect's structures and on the perfect cell, with the atoms held. Those are the states that were stable in r²SCAN or might become so, and the hybrid hasn't tested any other charge. The valence-band top is the perfect cell's highest level, moved by r²SCAN's step from its k-point to the true top, and the gap of 3.6 eV is HSE06's by our DFT code.", "As the Fermi level rises through the gap, the defect's charge goes from +2 to +1, then 0, then −1. (+2/+1) lies 0.38 eV above the valence-band top and 3.19 eV below the conduction-band bottom. (+1/0) lies 2.80 eV above the valence-band top and 0.77 eV below the conduction-band bottom. (0/−1) lies 3.20 eV above the valence-band top and 0.37 eV below the conduction-band bottom.", "Counting from the valence-band top, the study from r²SCAN's energies, in the same gap, has (+2/+1) at 0.43 eV; (+1/0) at 2.65 eV; (0/−1) at 3.04 eV.", "At a charge of +1, it has 3 N at 1.91 to 2.23 Å. At a charge of 0, with one unpaired electron and 62% of the atoms' spin on one Cu, four Y and two C, it has 3 N at 1.95 to 2.27 Å. At a charge of +2, with one unpaired electron and 52% of the atoms' spin on one Cu, it has 4 N at 1.96 to 2.20 Å and 1 C at 2.38 Å. At a charge of −1, it has 3 N at 2.06 to 2.31 Å.", "In the study in r²SCAN, the last hole at a charge of +2 is bound hardly more deeply, if at all, than one that traps itself in the perfect crystal, which gains 0.38 eV with its self-interaction avoided. So it may belong or pass to the host, and that charge may not be stable. HSE06 often makes so wide a gap too narrow, by a few tenths of an eV or, in the widest, by over 2 eV, so levels may lie further from one edge or both than is given, and one just inside the true gap may be missed."]}, "run_times": {"this_property": ["Our DFT code, r²SCAN single point (11 atoms, 72 k-points): 6 s on 4 vCPUs (Intel Xeon).", "Our DFT code, HSE06 single point with band energies (11 atoms, 72 k-points, bands at 3 k-points): 37 s on 16 vCPUs (AMD EPYC).", "Our DFT code, r²SCAN single point with band energies (11 atoms, 162 k-points, bands at 4 k-points): 8 s on 4 vCPUs (AMD EPYC).", "Our DFT code, r²SCAN DFPT Γ-point phonons, permittivity and Born charges with their ground state (11 atoms, 135 k-points, further k-points of its own for the field's response): 19 s on 16 vCPUs (AMD EPYC).", "pydefect, finite-size charge corrections, 18 runs: 2 to 4 s each on 4 vCPUs, summing to 43 s.", "Its runs, timed or not, include those on the perfect crystal, and the semilocal search for the defect's structures."]}}